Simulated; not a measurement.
{"formula": "NaUI4Cl2", "space_group": "C2", "property": "effective masses", "method": {"name": "r²SCAN+U without spin–orbit coupling or phonons, as the bare bands' conductivity masses, averaged over each edge's carriers at 300 K", "program": "The DFT code and BoltzTraP2 26.3.1", "known_error": "We have no test on magnets or on bands as narrow as its electrons', whose masses depend strongly on the functional and the U, and whose real carriers often hop as small polarons."}, "notes": ["A carrier's mass is the harmonic mean over directions.", "The distance to the next band is the least at one k-point, among the states within 0.1 eV of the edge.", "The moments are held in their order, which a real crystal may have lost at 300 K. Another order, even of nearly the same energy, can halve or double a heavy mass.", "Values are capped at 50 mₑ. A heavier mass is only rough, and the interpolation's noise can make it far too light.", "These masses can depend strongly on the U, and with the same U two codes differed by a quarter in one of our tests. Real carriers in such a crystal may hop as small polarons, which are left out.", "In reality an actinide's 5f bands are much changed by spin–orbit coupling and by correlation, which are left out, so the figures for any edge that is made of them are only a rough guide.", "The remaining notes are on the crystal's structure and ground state.", "The ground state's moments on uranium are the spins alone, without the orbital moments that spin–orbit coupling brings. The real moments on uranium, and their order, may be quite different, or they may vanish.", "In our tests on UO₂, CeO₂ and CeF₃, the gap in r²SCAN+U was about 1 to 3 eV too narrow (against the measured gaps in Chen and Kaltsoyannis, J. Phys. Chem. C 126, 11426, 2022; Lukens et al., Chemical Science, 2023; and Itoh et al., Journal of Luminescence, 2009).", "With spin–orbit coupling a gap in r²SCAN+U is usually too narrow, so it needn't be nearer the real one than the gap without.", "r²SCAN+U can choose the wrong magnetic order, or give one to a crystal that really has none."], "caution": "Some of these results are doubtful; see the notes after them.", "values": {"electron_mass_mₑ": 17, "electron_masses_by_direction_mₑ": {"along a": 6.5, "normal to the ab plane": "over 50", "along b": "over 50"}, "electron_density_of_states_mass_mₑ": 11, "effective_density_of_conduction_states_at_300_K_per_cm3": 8.8e+20, "distance_to_the_next_conduction_band_of_its_spin_eV": 0.04, "hole_mass_mₑ": 2.6, "hole_masses_by_direction_mₑ": {"at 3° from [101]": 1.0, "at 2° from [10−1]": 7.5, "along b": 33}, "hole_density_of_states_mass_mₑ": 6.8, "effective_density_of_valence_states_at_300_K_per_cm3": 4.4e+20, "distance_to_the_next_valence_band_of_its_spin_eV": 0.01}, "structure": {"cell": {"a": 7.584, "b": 12.308, "c": 7.458, "beta": 112.79}, "sites": [["Na", "2a", 0, 0, 0], ["U", "2b", 0, 0.217, 0.5], ["I", "4c", 0.2353, 0.209, 0.268], ["I", "4c", 0.2495, 0.0464, 0.7497], ["Cl", "4c", 0.2162, 0.3611, 0.721]], "relaxed_in": "r²SCAN+U (U = 1 eV on uranium)", "starting_structure": "a calculated one, made by putting other elements into a structure from the Materials Project or the Crystallography Open Database and relaxing it with the learned potential PET-OMat"}, "ground_state": {"method": "r²SCAN+U", "program": "dft", "energy_above_hull_meV_per_atom": 56, "magnetic_order": "antiferromagnetic"}, "notes_on_the_results": {"notes": ["Electrons: 6.47 mₑ along a, 65 normal to the ab plane and 93 along b, with a harmonic mean of 16.6. Their density-of-states mass, with all bands and valleys, is 10.7 mₑ. At the edge's own wavevector, the next band of its spin lies 0.13 eV higher. Among the states within 0.1 eV of the edge, that vertical distance falls to about 0.04 eV.", "The gap of these bands, 1.16 eV, is well under HSE06's, 1.93, so their edges may be other states than the real ones, or have other shapes.", "The magnetic cell is twice as large as the crystal's primitive cell. That folds the bands, so the next band can be the same one, brought from another wavevector.", "The remaining notes are on the crystal's structure and ground state.", "The spins lie 7.2 Å or more apart and hardly couple, so they would be paramagnetic at all but the lowest temperatures."]}, "run_times": {"this_property": ["r²SCAN+U single point with band energies, 6 runs (16 atoms, 75 k-points, spin-polarised): from 65 s (bands at 30 k-points) to 12 min (bands at 260 k-points) on 16 vCPUs, summing to 33 min.", "BoltzTraP2, band interpolation and Boltzmann transport (16 atoms, 18 bands, 464 irreducible k-points): 10 s on 4 vCPUs (AMD EPYC).", "Together these used 8.9 vCPU-hours."]}}